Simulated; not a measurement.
{"material": "amorphous B₆₁Si₂₈Zr₁₁ oxide", "family": "silicate glasses and oxynitrides", "design": {"base": "B", "second": "Si", "second_percent": 28, "third": "Zr", "third_percent": 11, "fourth": null, "fourth_percent": 0, "nitrogen": 0}, "nominal_atomic_percent": {"B": 22.63, "O": 62.89, "Si": 10.39, "Zr": 4.08}, "method": "One cell of this glass, which learned potentials quenched from the melt and DFT then relaxed. One cell's values scatter about the glass's. Springs kept the hot anions from pairing. So fast a quench leaves more disorder than a real glass has, and the composition may really crystallise or unmix. VASP then calculated the cells in r²SCAN+rVV10 at one k-point, without spin. A cell counts as relaxed if no force is over 0.15 eV/Å. A learned potential proposes how the ions follow a strain or a field, and directions in which it slides are pinned. That can leave one cell's modulus a fifth too high. The moduli are Voigt's averages, an upper bound. Neighbours are counted within 1.32 times the cation's usual distance to its three nearest anions, and their means are over the cations. The mean bond length averages each kind of bond's median. The formation energy is from the elements' crystals and molecules, whose runs had their own cutoff and k-meshes, with no correction. The electrons' responses are plain r²SCAN's. The spectrum is of independent electrons on a finer mesh, with the empty bands raised by HSE06's shift. Tauc's line is fitted where α is 30,000 to 200,000 per cm, and no gap is given where it ends well below the cells' lowest transitions. The index is at 633 nm, from ε∞ in a finite field, with that spectrum's dispersion.", "check_against_measurements": {"summary": "Against measurements on dense films and bulk glasses of oxides and oxynitrides, this method's mean error, and its root-mean-square error in a change, were: density 1% low and 5% (45 cases); Young's modulus 18% low and 21% (29 cases); index 1% high and 3% (34 cases); dielectric constant κ 3% low and 37% (76 cases); Tauc gap 13% low and 23% (31 cases, and 1 with no value). Over amorphous materials of all sorts, they were 1% high and 2% for 50 bond lengths, and 1% high and 13% for 53 coordination numbers. No formation energy or thermal conductivity was compared.", "properties": {"density": {"bar": "met", "least_change_taken_as_resolved": "12%"}, "Young's modulus": {"bar": "missed, with an error in a change of 21% (23% among films), against a bar of 11% and 64% for predicting no change", "least_change_taken_as_resolved": "26%"}, "refractive index": {"bar": "missed, with an error in a change of 4.1% among films, against a bar of 3.5% and 19% for predicting no change", "least_change_taken_as_resolved": "7%"}, "dielectric constant κ": {"bar": "missed, with an error in a change of 37% (45% among films), against a bar of 15% and 90% for predicting no change", "least_change_taken_as_resolved": "57%"}, "Tauc gap": {"bar": "missed, with an error in a change of 23%, against a bar of 9% and 39% for predicting no change", "least_change_taken_as_resolved": "26%"}, "mean bond length": {"bar": "missed, with an error in a change of 2.7% among films, against a bar of 2% and 22% for predicting no change", "least_change_taken_as_resolved": "4%"}, "mean coordination number": {"bar": "missed, with an error in a change of 13% (15% among films), against a bar of 10% and 69% for predicting no change", "least_change_taken_as_resolved": "17%"}}}, "atoms_in_the_cell": {"B": 22, "O": 63, "Si": 11, "Zr": 4}, "density_g_per_cm3": 2.407, "youngs_modulus_gpa": 39.202, "mean_coordination": 3.595, "mean_bond_length_angstrom": 1.564, "formation_energy_ev_per_atom": -2.765, "bulk_modulus_gpa": 27.71, "shear_modulus_gpa": 15.504, "failures": [], "structure_from_the_learned_potential": {"cubic_cell_side_angstrom": 10.92, "positions_angstrom": {"B": [[2.453, 9.063, 5.072], [1.494, 6.188, 3.754], [9.565, 4.745, 3.778], [8.56, 9.881, 8.894], [7.245, 5.222, 10.797], [7.278, 10.63, 5.768], [9.98, 4.34, 1.507], [2.627, 7.947, 9.639], [8.923, 3.36, 7.37], [5.756, 10.081, 7.477], [7.764, 8.697, 0.031], [0.488, 6.696, 5.945], [6.643, 5.653, 7.073], [1.38, 2.161, 6.658], [2.102, 6.461, 7.853], [2.8, 10.588, 1.893], [9.405, 9.807, 6.727], [3.766, 9.725, 6.71], [3.577, 5.717, 9.529], [9.071, 6.78, 10.214], [9.272, 1.174, 9.847], [5.209, 1.057, 8.88]], "O": [[2.768, 9.211, 10.036], [4.076, 10.81, 5.931], [10.708, 9.781, 6.488], [3.008, 4.306, 1.426], [7.746, 6.358, 7.499], [4.585, 7.612, 2.054], [8.924, 5.412, 4.738], [1.294, 2.712, 7.921], [6.835, 4.007, 10.334], [9.253, 0.13, 8.963], [9.209, 2.575, 6.324], [5.705, 9.758, 3.127], [6.911, 7.366, 3.24], [4.972, 2.235, 3.639], [4.612, 9.353, 7.721], [0.348, 4.545, 1.129], [10.64, 0.828, 4.539], [2.237, 6.741, 2.718], [1.437, 0.804, 6.527], [10.194, 6.888, 6.503], [4.347, 4.849, 10.156], [5.404, 2.388, 8.933], [8.82, 7.826, 0.145], [1.5, 0.52, 9.384], [9.61, 4.539, 7.625], [8.648, 10.582, 5.837], [10.244, 3.523, 4.003], [7.665, 9.466, 9.832], [9.225, 3.316, 1.09], [2.761, 0.366, 0.735], [7.369, 3.406, 3.965], [6.791, 8.836, 0.969], [6.516, 9.705, 6.398], [3.216, 0.227, 3.025], [9.456, 5.2, 2.488], [3.39, 8.464, 4.267], [10.286, 2.075, 9.697], [8.686, 1.25, 2.605], [6.104, 0.285, 8.155], [8.332, 1.228, 10.833], [9.804, 6.878, 9.068], [3.342, 6.915, 10.284], [5.578, 4.682, 2.751], [6.662, 2.483, 1.577], [2.671, 8.968, 6.425], [6.164, 5.851, 5.815], [1.454, 2.916, 5.502], [4.136, 0.492, 9.469], [1.541, 6.205, 6.655], [6.025, 4.736, 7.868], [7.891, 2.946, 8.186], [1.456, 9.8, 4.558], [6.861, 0.726, 4.98], [2.469, 9.237, 1.838], [1.376, 2.645, 2.603], [3.017, 5.554, 8.31], [0.739, 6.964, 4.601], [1.546, 4.86, 3.897], [1.829, 7.588, 8.594], [1.663, 2.795, 10.658], [8.769, 9.166, 7.748], [8.538, 5.553, 10.466], [6.414, 6.008, 0.576]], "Si": [[0.958, 2.05, 9.391], [9.347, 6.135, 7.676], [6.1, 3.116, 2.963], [3.123, 8.089, 2.722], [6.102, 8.421, 2.359], [2.793, 10.818, 10.11], [0.589, 10.809, 5.492], [0.986, 3.353, 4.024], [1.634, 3.517, 1.201], [6.535, 3.53, 8.832], [8.223, 2.059, 1.306]], "Zr": [[4.83, 0.326, 4.13], [8.828, 1.68, 4.572], [7.042, 5.603, 4.112], [4.497, 5.566, 1.103]]}}, "structure_relaxed_by_dft": {"cubic_cell_side_angstrom": 10.981, "positions_angstrom": {"B": [[2.423, 9.133, 5.09], [1.407, 6.321, 3.8], [9.58, 4.825, 3.843], [8.606, 9.959, 8.97], [7.237, 5.195, 10.84], [7.369, 10.628, 5.633], [9.967, 4.376, 1.561], [2.713, 7.973, 9.65], [9.011, 3.431, 7.462], [5.883, 10.002, 7.337], [7.717, 8.693, 0.011], [0.444, 6.798, 6.017], [6.696, 5.605, 7.107], [1.414, 2.267, 6.794], [2.092, 6.477, 7.892], [2.943, 10.666, 1.817], [9.469, 9.955, 6.776], [3.845, 9.677, 6.68], [3.575, 5.694, 9.557], [9.023, 6.779, 10.246], [9.366, 1.155, 9.998], [5.357, 0.938, 8.757]], "O": [[2.909, 9.241, 10.017], [4.135, 10.783, 5.91], [10.794, 10.025, 6.652], [2.953, 4.435, 1.5], [7.757, 6.39, 7.507], [4.497, 7.625, 2.033], [8.904, 5.499, 4.785], [1.283, 2.738, 8.092], [6.786, 3.959, 10.456], [9.337, 0.123, 9.102], [9.127, 2.641, 6.381], [5.65, 9.79, 3.073], [6.817, 7.376, 3.217], [4.991, 2.264, 3.728], [4.758, 9.252, 7.612], [0.284, 4.513, 1.192], [10.752, 0.982, 4.69], [2.052, 6.88, 2.705], [1.569, 0.918, 6.59], [10.209, 7.023, 6.564], [4.292, 4.793, 10.214], [5.627, 2.247, 8.92], [8.725, 7.772, 0.163], [1.6, 0.527, 9.53], [9.692, 4.63, 7.601], [8.738, 10.642, 5.788], [10.276, 3.618, 4.094], [7.714, 9.5, 9.892], [9.13, 3.427, 1.116], [3.163, 0.322, 0.638], [7.403, 3.442, 3.983], [6.698, 8.83, 0.907], [6.598, 9.672, 6.213], [3.24, 0.257, 2.988], [9.476, 5.256, 2.544], [3.306, 8.53, 4.223], [10.415, 2.024, 9.909], [8.841, 1.331, 2.648], [6.24, 0.151, 8.023], [8.394, 1.231, 10.958], [9.769, 6.948, 9.114], [3.411, 6.924, 10.292], [5.608, 4.669, 2.719], [6.682, 2.387, 1.659], [2.706, 8.97, 6.431], [6.167, 5.786, 5.857], [1.405, 3.078, 5.667], [4.206, 0.415, 9.233], [1.468, 6.235, 6.722], [6.178, 4.636, 7.92], [8.147, 3.001, 8.45], [1.445, 9.95, 4.658], [6.94, 0.666, 4.855], [2.476, 9.347, 1.774], [1.401, 2.737, 2.754], [3.003, 5.548, 8.335], [0.705, 7.108, 4.685], [1.479, 4.993, 3.979], [1.876, 7.622, 8.627], [1.703, 2.78, 10.861], [8.782, 9.319, 7.771], [8.509, 5.525, 10.431], [6.414, 6.017, 0.534]], "Si": [[1.018, 2.043, 9.571], [9.361, 6.217, 7.7], [6.12, 3.112, 3.0], [3.033, 8.158, 2.676], [6.023, 8.436, 2.316], [2.964, 10.848, 10.079], [0.643, 0.01, 5.614], [0.962, 3.47, 4.159], [1.619, 3.562, 1.314], [6.678, 3.458, 8.929], [8.265, 2.078, 1.353]], "Zr": [[4.849, 0.321, 4.118], [8.898, 1.736, 4.614], [7.028, 5.63, 4.127], [4.513, 5.572, 1.079]]}}, "run_times": ["melt and quench on the learned potential PET-MAD-S 1.6 (with VASP's single points, to correct its pressure), 6 runs (97 to 100 atoms): 2,777 to 9,282 s each on 4 vCPUs (AMD EPYC, Intel Xeon).", "r²SCAN+rVV10 relaxation in VASP, 6 runs (97 to 100 atoms): 310 to 1,160 s each on 16 vCPUs (AMD EPYC, Intel Xeon).", "r²SCAN response to a field in VASP, 4 runs (97 atoms): 734 to 1,987 s each on 16 vCPUs (AMD EPYC, Intel Xeon).", "r²SCAN+rVV10 force constants in VASP, 4 runs (97 atoms): 529 to 719 s each on 16 vCPUs (AMD EPYC, Intel Xeon).", "r²SCAN+rVV10 elastic constants in VASP, 6 runs (97 to 100 atoms): 715 to 1,274 s each on 16 vCPUs (AMD EPYC, Intel Xeon).", "HSE06 levels in VASP, 4 runs (97 atoms): 107 to 166 s each on 16 vCPUs (AMD EPYC).", "r²SCAN optical spectrum in VASP, 4 runs (97 atoms): 423 to 662 s each on 16 vCPUs (AMD EPYC).", "r²SCAN response to a field in VASP (again, by damped steps, as the Born charges had missed their sum rule), 2 runs (97 atoms): 1,566 to 1,665 s each on 16 vCPUs (AMD EPYC)."]}